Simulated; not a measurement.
{"formula": "ZnBe2Te3", "space_group": "Cc", "property": "piezoelectric response", "method": {"name": "r²SCAN, from the Berry phases and stresses of strained cells, the Born charges and the vibrations at Γ, at 0 K", "program": "dft", "known_error": "In our tests of r²SCAN on three crystals like wurtzite, d₃₃ was 2 to 20% from the measured one, and a soft crystal's coefficients, or those whose electrons' and atoms' parts largely cancel, can be much further off."}, "notes": ["The coefficients are the independent ones of one domain, in Voigt's notation, with x along a and y in the plane of a and b. e is for a held strain, and d for a free crystal.", "The values leave out spin–orbit coupling.", "The remaining notes are on the crystal's structure and ground state.", "The gap in r²SCAN is typically 20 to 30% too narrow, by our tests.", "With spin–orbit coupling a gap in r²SCAN is usually too narrow, so it needn't be nearer the real one than the gap without."], "caution": "Some of these results are doubtful; see the notes after them.", "structure": {"cell": {"a": 7.108, "b": 12.336, "c": 7.1, "beta": 109.23}, "sites": [["Zn", "4a", 0, 0.0858, 0], ["Be", "4a", 0.0001, 0.4168, 0.0009], ["Be", "4a", 0.0013, 0.2538, 0.5014], ["Te", "4a", 0.1082, 0.4181, 0.3688], ["Te", "4a", 0.1328, 0.26, 0.8704], ["Te", "4a", 0.1368, 0.0931, 0.39]], "relaxed_in": "r²SCAN", "starting_structure": "a calculated one from the Alexandria database"}, "values": {"largest_longitudinal_e_C_per_m2": 0.21, "largest_longitudinal_d_pC_per_N": 2.4, "largest_shear_d_pC_per_N": 4.0, "size_of_hydrostatic_d_pC_per_N": 0.1, "largest_longitudinal_g_mV_m_per_N": 29.1, "largest_thickness_coupling_k2_percent": 0.5, "largest_shear_thickness_coupling_k2_percent": 0.9, "largest_clamped_film_e31f_C_per_m2": 0.19, "largest_harvesting_figure_GPa": 0.4, "e_C_per_m2": {"e11": 0.14, "e12": -0.14, "e13": 0.0, "e15": 0.1, "e24": 0.09, "e26": -0.13, "e31": 0.1, "e32": 0.12, "e33": -0.21, "e35": 0.0}, "d_pC_per_N": {"d11": 1.6, "d12": -1.6, "d13": 0.0, "d15": 2.2, "d24": 2.0, "d26": -3.0, "d31": 1.1, "d32": 1.3, "d33": -2.4, "d35": 0.1}, "elastic_constants_GPa": {"C11": 109, "C12": 32.7, "C13": 25.7, "C22": 110, "C23": 25.8, "C33": 115, "C44": 31.8, "C55": 31.4, "C66": 38.3, "C15": 9.5, "C25": -9.2, "C35": 0.5, "C46": -9.2}}, "ground_state": {"method": "r²SCAN", "program": "dft", "energy_above_hull_meV_per_atom": 10, "magnetic_order": "none"}, "notes_on_the_results": {"notes": ["The longitudinal e is largest in size along (x, y, z) = (0.00, 0.00, 1.00), at −0.21 C/m². Of that, −0.69 comes from the electrons with the atoms held, and +0.48 from the atoms' shifts.", "A plate's most nearly longitudinal thickness vibration has a coupling k² of up to 0.5%, with the plate's normal along (x, y, z) = (−0.01, 0.00, 1.00). Along it, the static permittivity with the cell held is 9.1, and the stiffness against stretching is 115 GPa. A shear thickness vibration's k² is up to 0.9%, with the normal along (x, y, z) = (−0.29, 0.50, 0.82). Its motion is along (x, y, z) = (−0.41, 0.70, −0.58), with an e of 0.18 C/m² in size and a stiffness at zero field of 44.9 GPa. The static permittivity along that normal is 9.0.", "In a film that its substrate holds in the plane, the transverse coefficient e₃₁,f, which is the charge on its faces for a stretch in the plane, is up to 0.19 C/m² in size, with the film's normal along (x, y, z) = (−0.79, 0.00, 0.62). With that normal, e₃₁,f is +0.19 C/m² for a stretch along (x, y, z) = (0.00, 1.00, 0.00), against −0.17 for one across that. Of the +0.19, +0.60 comes from the electrons with the atoms held, and −0.41 from the atoms' shifts. The harvesting figure e₃₁,f²/ε is up to 0.4 GPa, with the normal along (x, y, z) = (−0.79, 0.00, 0.62), where the film's relative permittivity is 9.0.", "In size, the largest longitudinal d is 2.4 pC/N, along (x, y, z) = (−0.01, 0.00, 1.00). The largest voltage coefficient g of a plate with electrodes on its faces, which is d over the free crystal's permittivity, both along its normal, is 29.1 mV m/N, along (x, y, z) = (−0.01, 0.00, 1.00). The largest shear coefficient of any cut is 4.0 pC/N in size, with the field along (x, y, z) = (−0.81, 0.00, 0.58), and the shear in the plane normal to the field. The hydrostatic coefficient, which is the polarisation that an equal pressure on all sides gives, is 0.1 pC/N in size.", "The electrons' and the atoms' parts largely cancel, so e and the figures that follow from it are rough."]}, "run_times": {"this_property": ["r²SCAN DFPT Γ-point phonons, permittivity and Born charges with their ground state (12 atoms, 60 k-points, 5×5×5 k-mesh for the density and further k-points of its own for the field's response): 2.0 min on 16 vCPUs (AMD EPYC).", "r²SCAN single point with Berry-phase polarisation, 9 runs (12 atoms, 4×4×4 k-mesh): 43 to 63 s each on 4 vCPUs (AMD EPYC), summing to 7.8 min.", "Together these used 64 vCPU-minutes."]}}